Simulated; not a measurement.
{"formula": "Ca8Sb5As", "space_group": "I-4", "property": "Bader charges", "method": {"name": "r²SCAN+rVV10, with Bader's analysis of the density", "program": "our DFT code", "known_error": "In our tests on over 100 crystals, our DFT code's and VASP's mean charges of an element differed by 0.01 e in the median, and by about 0.3 e at most, in perchlorates, where our DFT code's match a calculation with all the electrons."}, "notes": ["A Bader charge is not an oxidation state: in a salt it's usually smaller, and in an alloy it also counts how the atoms share the space.", "Our own script averages the atoms' charges, and gives any maximum of the density on a bond between two like atoms of a non-metal or metalloid to those atoms.", "Electrons between the atoms, as in an electride, count as an atom's unless the density has a maximum there.", "The values leave out spin–orbit coupling."], "structure": {"cell": {"a": 9.312, "c": 9.396}, "sites": [["Ca", "8g", 0.0709, 0.1884, 0.3013], ["Ca", "8g", 0.0742, 0.3281, 0.956], ["Sb", "2a", 0, 0, 0], ["Sb", "8g", 0.1225, 0.2513, 0.6287], ["As", "2c", 0, 0.5, 0.25]], "relaxed_in": "r²SCAN+rVV10", "starting_structure": "a calculated one from the Alexandria database"}, "values": {"mean_charges_e": {"Ca": 1.38, "Sb": -1.82, "As": -1.98}, "mean_basin_volumes_Å3": {"Ca": 15.2, "Sb": 48.7, "As": 42.5}}, "ground_state": {"method": "r²SCAN+rVV10", "program": "our DFT code", "energy_above_hull_meV_per_atom": 36, "magnetic_order": "none"}, "notes_on_the_results": {"notes": ["The remaining notes are on the crystal's structure and ground state.", "The ground state's Fermi level lies about 0.7 eV below a gap of about 1.4 eV, with 2 holes between them for every 14 atoms."]}, "run_times": {"this_property": ["Our DFT code, r²SCAN+rVV10 single point with Bader charges (14 atoms, 6×6×6 k-mesh): 29 s on 16 vCPUs (AMD EPYC)."]}}